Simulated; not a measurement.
{"formula": "VS4", "space_group": "C2/c", "property": "vacancy", "of": {"defect": "V vacancy", "charge": 0}, "method": {"name": "r²SCAN+rVV10 supercell, relaxed in a fixed cell", "program": "dft", "known_error": "In 25 pure metals the vacancy's energy was 0.3 eV from the measured one on average and up to 1.1 eV off, and five vacancies other than O's in compounds with a gap were 0.2 to 1.1 eV too low; no alloy or metallic compound was checked, and of magnetic compounds only two oxides, whose O vacancies were 0.3 and 0.9 eV too high."}, "notes": ["It is in an antiferromagnetic supercell of 80 atoms that repeats every 12.4 Å.", "In the compound the chemical potential of V is at most its element's, and wherever it is lower, the vacancy costs less by as much.", "Only the neutral defect was calculated, though in a crystal with a gap a charged one may cost less.", "The remaining notes are on the crystal's structure and ground state.", "Without a U, the gap in r²SCAN+rVV10 of a compound with moments on an open d shell can be several times too narrow.", "r²SCAN+rVV10 can choose the wrong magnetic order, or give one to a crystal that really has none."], "structure": {"cell": {"a": 12.807, "b": 10.345, "c": 6.792, "beta": 110.87}, "sites": [["V", "8f", 0.1259, 0.2486, 0.3759], ["S", "8f", 0.0168, 0.3464, 0.0278], ["S", "8f", 0.0318, 0.1509, 0.0422], ["S", "8f", 0.2225, 0.2021, 0.7443], ["S", "8f", 0.247, 0.0687, 0.5467]], "relaxed_in": "r²SCAN+rVV10", "starting_structure": "a measured one from the Crystallography Open Database"}, "values": {"formation_energy_with_its_atom_put_in_its_element_eV": 4.29, "the_same_with_no_atom_moved_eV": 5.54, "element_as": "bcc V (space group Im-3m)", "change_of_net_moment_muB": 1.0}, "ground_state": {"method": "r²SCAN+rVV10", "program": "dft", "energy_above_hull_meV_per_atom": 0, "magnetic_order": "antiferromagnetic"}, "notes_on_the_results": {"notes": ["Relaxing moves the nearest atoms: 8 S by between 0.14 Å inwards and 0.01 Å outwards. The distances that shorten by 0.4 Å or more, to under 3.6 Å, are 4 S–S from 3.20 to 2.71 Å and 4 S–S from 3.78 to 3.34 Å.", "The crystal's gap in r²SCAN+rVV10 is 1.37 eV, and the vacancy leaves 1.0 empty states in it, about 1.1 eV above the valence band. Further empty levels lie down to about 0.2 eV under the conduction band.", "A learned potential (PET-OMat) gave DFT its first guess, and found no other low minimum by pushing the atoms around this vacancy. From the undistorted crystal, DFT reached the same energy. Six further starting structures for DFT had a new bond or two between the vacancy's anions. Those gave no clearly lower form. Also relaxed: the same site from a starting structure with bonded anions, 1.58 eV higher (its largest move is S's 0.75 Å and its shortest new contact is S–S at 2.26 Å)."]}, "run_times": {"this_property": ["The learned potential PET-OMat, relaxations of a supercell with a vacancy (79 atoms, 1 defect position): 75 s on 16 vCPUs (Intel Xeon).", "r²SCAN+rVV10 relaxation in a fixed cell, 9 runs (5 k-points, spin-polarised): from 68 s (80 atoms, 5 steps) to 3.2 min (79 atoms, 10 steps) on 16 vCPUs, summing to 20 min.", "r²SCAN+rVV10 single point, 4 runs (spin-polarised): from 13 s (40 atoms, 10 k-points) to 2.3 min (79 atoms, 16 k-points) on 16 vCPUs, summing to 5.1 min.", "Together these used 7.2 vCPU-hours.", "Its runs, timed or not, include those on the perfect crystal, but not any shared ones behind its element's energy."]}}